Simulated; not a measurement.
{"formula": "Sr7Sn(BO3)6", "space_group": "R-3", "property": "point defect", "of": {"defect": "O vacancy", "site": ["O", "18f", 0.0047, 0.2609, 0.191]}, "method": {"name": "r²SCAN supercell at one k-point, searched from several starting structures in PBEsol, corrected for its size, and set against HSE06's band edges", "program": "VASP 6.6.1, with our DFT code for the band edges and the permittivity, and pydefect 0.10.1 for the correction", "known_error": "Seven anion vacancies' levels were 0.6 eV from measured ones on average; formation energies were 0.5 eV off for Schottky and Frenkel pairs, nearly all in halides, and a like calculation of neutral oxygen vacancies was 0.8 eV off."}, "notes": ["Only the nearest neighbours are listed, so longer bonds may be left out.", "The remaining notes are on the crystal's structure and ground state.", "The gap in r²SCAN is typically 20 to 30% too narrow, by our tests."], "caution": "Some of these results are doubtful; see the notes after them.", "values": {"stable_charges": null, "transition_levels": null, "formation_energy_with_fermi_level_at_valence_band_top_eV": null, "formation_energy_with_fermi_level_in_mid_gap_eV": null}, "structure": {"cell": {"a": 12.474, "c": 9.245}, "sites": [["Sr", "3a", 0, 0, 0], ["Sr", "18f", 0.0349, 0.4643, 0.3068], ["Sn", "3b", 0, 0, 0.5], ["B", "18f", 0.0561, 0.1953, 0.2453], ["O", "18f", 0.0047, 0.2609, 0.191], ["O", "18f", 0.0294, 0.1559, 0.3903], ["O", "18f", 0.0363, 0.8644, 0.1684]], "relaxed_in": "r²SCAN", "starting_structure": "a calculated one from the Materials Cloud three-dimensional crystals database, as copied in the data set Massive Atomic Diversity"}, "ground_state": {"method": "r²SCAN", "program": "our DFT code", "energy_above_hull_meV_per_atom": 0, "magnetic_order": "none"}, "notes_on_the_results": {"notes": ["Charges from +2 to −2 were calculated, in a supercell of 64 atoms whose images lie 9.5 Å apart. There, at one mean-value k-point, away from Γ, VASP relaxed ten defect structures with PBEsol, and then, with r²SCAN, the best at each charge that the defect held. A relaxation stops, often at its first step in the second functional, once it is predicted to gain under 4 meV more in the first or 8 meV in the second, and that gain is counted. One that runs out of steps may have up to 50 meV left. The size correction (after Kumagai and Oba) uses a static permittivity of 10.7 to 11.4 by axis. Of three sites it is on the one that is lowest at a charge of +2, by 0.02 and 1.49 eV in PBEsol. Its other charges were started only there, and on another site its levels may differ.", "The band edges are HSE06's, by our DFT code, 5.7 eV apart. Aligned by the mean electrostatic potential, HSE06's valence-band top lies 0.84 eV below r²SCAN's, and its conduction-band bottom 0.27 eV above r²SCAN's, whose gap is 4.59 eV with the supercell's settings. These values leave out spin–orbit coupling, which hardly changes the ground state's gap. Unless it is said below, a deep level stays put while those edges move, so its depth changes by that edge's shift.", "The defect's levels aren't settled, since at a charge of −2 the whole cell rearranged. Started from the same rearrangement, the perfect supercell gains nothing that matters in PBEsol, so the rearrangement is the defect's own, and reaches too far for this cell.", "The study goes on without counting those runs of the defect, so none of the numbers below is settled. That leaves no calculated state at a charge of −2, though one there may be stable. It may lie far lower, so any formation energy below may be far too high, and any charge beyond those that were calculated is a guess. As the Fermi level rises through the gap, the defect's charge goes from +2 to −1. (+2/−1) lies 3.76 eV above the valence-band top and 1.94 eV below the conduction-band bottom. It takes more than one electron at once (negative U), and there the charge +1 lies 0.41 eV higher and 0 lies 0.06 eV higher.", "At a charge of +2, its nearest B (at first 1.36 Å away) moves about 0.6 Å outwards. At a charge of −1, with one unpaired electron and 80% of the atoms' spin on one B and two O, one O atom nearby moves 1.3 Å, to lie between two empty sites, and then has 1 B at 1.32 Å, while one other O atom moves 0.7 Å.", "Formation energy, not settled: 1.60 eV with the Fermi level in mid-gap (−4.10 eV at the valence-band top and 1.48 eV at the conduction-band bottom), under the conditions of growth that favour the defect most, with a chemical potential, counted from the element at 0 K, of −3.00 eV for O, in equilibrium with elemental Sn, solid Sr₃(BO₃)₂ from the Materials Project and solid SrB₂O₄ from the Materials Project. Under the conditions that favour it least, it costs 1.90 eV more. Where the energy is below zero, the defect would form until it had moved the Fermi level.", "At a charge of −1 the defect can capture a hole from the valence-band top, which frees 3.70 eV. Its luminescence isn't settled, since its levels aren't, so these numbers are only for information. The atoms then move, by 8.0 amu^½ Å in mass-weighted distance, and give 1.37 eV to phonons, so the emission peaks at 2.33 eV. Of that relaxation, 0.47 eV is the correction for the cell's size, mostly for the ions' polarisation beyond it. The motion and its forces are only those within the cell. By the forces that set off that motion, the phonons' mean energy is 91 meV, and so the Huang–Rhys factor is 15. That makes the band 0.83 eV wide at half its height in the cold, and 0.86 eV at 300 K. The two states' parabolas cross 0.99 eV up, which is the classical barrier to capture without light. Any error in HSE06's gap passes into these energies. This capture is at the level (0/−1), 3.70 eV above the valence-band top and 2.00 eV below the conduction-band bottom. That isn't among the levels above, since the state at a charge of 0 misses being stable by 0.06 eV where it comes nearest. In that state, its nearest B (at first 1.36 Å away) moves about 0.1 Å inwards.", "At a charge of −2 at least one starting structure didn't settle, or rearranged the whole cell, and is left out.", "These further numbers aren't settled. A state at a charge of −2 isn't counted, since the whole cell rearranged. If it is counted, then by r²SCAN's own states, at +2, +1, 0, −1 and −2, (−1/−2) lies 1.28 eV below the conduction-band bottom."]}, "run_times": {"this_property": ["Our DFT code, HSE06 single point with band energies (32 atoms, 3×3×3 k-mesh, bands at 1 k-point): 1.9 min on 16 vCPUs (Intel Xeon).", "Our DFT code, r²SCAN single point with band energies (32 atoms, 54 k-points, bands at 4 k-points): 7 s on 16 vCPUs (Intel Xeon).", "Our DFT code, r²SCAN DFPT Γ-point phonons, permittivity and Born charges with their ground state (32 atoms, 3×3×3 k-mesh, further k-points of its own for the field's response): 95 s on 16 vCPUs (Intel Xeon).", "pydefect, finite-size charge corrections, 14 runs: 2 to 4 s each on 4 vCPUs (AMD EPYC), summing to 32 s.", "Its runs, timed or not, include those on the perfect crystal, and any on an element, but not those behind its hull of competing phases."]}}